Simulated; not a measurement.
{"material": "Ag₃In on AlGaN₂(000-1)", "family": "contacts to nitride semiconductors", "design": {"semiconductor": "AlGaN2", "face": "(000-1)", "contact": "Ag3In"}, "name": "Ag₃In on AlGaN₂(000-1)", "semiconductor": "AlGaN2", "semiconductor_face": "(000-1)", "contact": "Ag3In", "contact_structure": "relaxed from COD 1510013", "contact_space_group": "Pm-3m", "spin": "none, so any magnetic order is left out", "terminating_element": null, "segregated_element": null, "method": "Periodic cells of alternating semiconductor and contact, each with two interfaces and its own orientation of the contact, which takes the strain. The learned potential PET-MAD chose each cell's endings and arrangement. Our DFT code then relaxed all but the semiconductor's middle in r²SCAN (PAW, 480 eV). A barrier joins r²SCAN's Fermi level to the bulk's HSE06 band edges through the electrostatic potential in that middle, with spin–orbit coupling in the valence edge. It is the named face's, and the interface energy is the mean of that face's and the opposite one's. The interface energy is against the bulk semiconductor and the strained contact, whose strain energy is the learned potential's, at the chemical potentials given, which are in the middle of any range that is left free, and against the pure element for any added atoms. That with no reservoir has each cell at the potentials that favour it least, of those that the two crystals allow with the difference between the two mixed elements held as given. A relaxation has settled once its forces are under 0.12 eV/Å and the next step promises under 0.03 eV, or once they are under 0.35 eV/Å and two steps have gained under 0.03 eV.", "check_against_measurements": {"summary": "This method failed its comparison with measurements on such contacts. Against published electron barriers of 13 contacts on GaN and AlN, it was 1.16 eV off (root mean square), though studies of n-type and p-type layers differ by more than that among themselves. Within one study, the difference between two contacts was 1.00 eV off, which is worse than the 0.42 eV of predicting none. AlGaN₂, BN, most compounds and interface energies are unchecked. That comparison came before the search was made to favour stoichiometric faces, and a rerun of most of its cases was still worse than predicting none. The calculated gaps of GaN and AlN are 3.15 and 5.61 eV, against a measured 3.43 (Liu et al., MRS Proceedings) and 6.02 (Physical Review B 82, 075208, 2010). So these values are this method's, and aren't known to be a real contact's.", "properties": {}}, "notes": ["across this face the ordered alloy is a stack of pure planes, and each face is tried with only three of its four endings, so which parent compound's layer the contact meets, and a surplus of up to a plane, needn't be a preference", "on this polar face the barrier is rough, as the potential's slope in the semiconductor's middle is followed in a straight line to the face", "every interface is clean and at 0 K; the search lets the outer 3 to 4 Å of each crystal mix, which for a reactive metal can take up most or all of the contact, as that may be only 11 Å thick", "the search is short and can miss the lowest arrangement, and the barriers have no image lowering or band bending", "the k-mesh is shifted to leave out the zone's centre, so states at a band's very edge aren't sampled; a negative barrier means that the Fermi level lies in the band, and its size is rough", "VASP supplied the band edges' small steps from the k-mesh to the true extrema, and the spin–orbit shift", "the two mixed elements' chemical potentials differ as the energies of formation of AlN and GaN do, or as nearly as the contact allows", "in choosing the cells, any more or less N than a stoichiometric face has was priced at whichever end of the semiconductor's range of chemical potentials favours it least", "AlGaN₂ is an ordered crystal, which stands for the alloy with equal parts", "the search could add or remove outer atoms, so the element that meets the contact needn't be the one that usually ends this face"], "electron_barrier_eV": 2.84, "hole_barrier_eV": 1.34, "hse06_band_gap_eV": 4.18, "interface_energy_J_per_m2": 1.76, "interface_energy_with_no_reservoir_J_per_m2": 1.81, "values_are": "means over the cells", "cells_without_a_result": 0, "barrier_standard_error_eV": 0.23, "barrier_standard_error_is": "from these cells' scatter", "chemical_potentials_against_the_elements_eV": {"Al": -2.6, "Ga": -0.65, "N": -0.65, "Ag": -0.03, "In": -0.08}, "cells": [{"contact_face": "(111)", "contact_strains_percent": [6.3, 6.3], "area_angstrom2": 34.3, "formula": "Ag16Al20Ga16In8N36", "electron_barrier_eV": 2.61, "hole_barrier_eV": 1.57, "interface_energy_J_per_m2": 1.66, "rough_electron_barrier_at_the_opposite_face_eV": 1.58, "k_mesh": [6, 6, 1], "largest_force_eV_per_angstrom": 0.096, "relaxation_settled": true, "thickest_mixed_layer_angstrom": 0.0, "contact_atoms": 24, "contact_atoms_over_3.6_angstrom_from_the_semiconductors": 16, "structure_from_the_learned_potential": {"lattice_angstrom": [[6.291, 0.0, 0.0], [3.145, 5.448, 0.0], [-0.062, 0.034, 37.107]], "species": ["Ag", "Ag", "Ag", "In", "In", "Ag", "Ag", "Ag", "Al", "Al", "N", "N", "N", "N", "Al", "Al", "Ga", "Ga", "N", "N", "N", "N", "Ga", "Ga", "Al", "Al", "Al", "Al", "N", "N", "N", "N", "Ga", "Ga", "Ga", "Ga", "N", "N", "N", "N", "Al", "Al", "Al", "Al", "N", "N", "N", "N", "Ga", "Ga", "Ga", "Ga", "N", "N", "N", "N", "Al", "Al", "Al", "Al", "N", "N", "N", "N", "Ga", "Ga", "Ga", "Ga", "N", "N", "N", "N", "Al", "Al", "Al", "Al", "N", "N", "N", "N", "In", "In", "In", "Ag", "Ag", "Ag", "Ag", "In", "Ag", "Ag", "Ag", "In", "Ag", "Ag", "Ag", "In"], "cartesian_positions_angstrom": [[3.122, 5.449, -15.27], [4.704, 2.731, -15.262], [6.266, 5.438, -15.264], [1.566, 2.721, -15.206], [4.686, 4.546, -13.02], [3.172, 1.784, -12.907], [-0.076, 1.793, -12.908], [1.539, 4.598, -12.908], [4.718, 2.715, -10.488], [6.296, 5.448, -10.488], [3.144, 3.627, -9.918], [1.573, 0.906, -9.918], [4.718, 0.906, -9.902], [6.293, 3.627, -9.92], [3.141, 5.448, -10.484], [1.574, 2.72, -10.511], [6.292, 3.63, -7.922], [4.718, 0.906, -7.909], [3.146, 5.447, -7.286], [1.572, 2.724, -7.285], [4.718, 2.724, -7.286], [6.289, 5.445, -7.285], [3.144, 3.63, -7.921], [1.573, 0.91, -7.921], [0.003, -0.001, -5.374], [7.864, 2.725, -5.374], [6.291, 5.448, -5.374], [4.718, 2.724, -5.374], [4.72, 0.906, -4.821], [6.29, 3.631, -4.819], [1.572, 0.908, -4.818], [3.146, 3.632, -4.818], [4.718, 0.908, -2.846], [6.291, 3.632, -2.846], [1.573, 0.908, -2.846], [3.145, 3.632, -2.846], [0.0, 0.0, -2.178], [7.864, 2.724, -2.178], [6.291, 5.448, -2.178], [4.718, 2.724, -2.178], [0.0, 0.0, -0.286], [7.864, 2.724, -0.286], [6.291, 5.448, -0.286], [4.718, 2.724, -0.286], [4.718, 0.908, 0.286], [6.291, 3.632, 0.286], [1.573, 0.908, 0.286], [3.145, 3.632, 0.286], [4.718, 0.908, 2.252], [6.291, 3.632, 2.252], [1.573, 0.908, 2.252], [3.145, 3.632, 2.252], [0.0, 0.0, 2.919], [7.864, 2.724, 2.919], [6.291, 5.448, 2.919], [4.718, 2.724, 2.919], [0.001, -0.0, 4.813], [7.864, 2.725, 4.813], [6.292, 5.447, 4.813], [4.72, 2.725, 4.813], [4.718, 0.908, 5.386], [6.291, 3.631, 5.392], [1.573, 0.908, 5.387], [3.146, 3.632, 5.388], [4.716, 0.91, 7.346], [3.145, 3.631, 7.348], [1.575, 0.91, 7.348], [6.291, 3.633, 7.356], [3.146, 0.005, 8.014], [1.575, 2.723, 8.015], [6.29, 0.002, 8.015], [4.715, 2.722, 8.013], [6.29, 0.002, 9.899], [6.292, 5.43, 9.908], [4.736, 2.735, 9.907], [7.848, 2.735, 9.911], [6.291, 3.633, 10.446], [3.146, 3.634, 10.468], [1.572, 0.908, 10.466], [4.718, 0.909, 10.473], [1.594, 0.886, 12.654], [3.18, 3.63, 12.656], [4.706, 0.919, 12.663], [6.303, 3.625, 12.698], [4.701, 2.74, 14.97], [3.125, 0.003, 14.967], [6.234, 0.029, 14.977], [7.736, 2.796, 15.072], [7.811, 4.619, 17.296], [6.192, 1.81, 17.294], [3.08, 1.846, 17.234], [4.669, 4.566, 17.273], [1.502, 0.951, 19.551], [3.067, 3.656, 19.549], [6.244, 3.647, 19.559], [4.622, 0.956, 19.575]]}, "structure_relaxed_in_r2scan": {"lattice_angstrom": [[6.291, 0.0, 0.0], [3.145, 5.448, 0.0], [0.005, 0.077, 37.098]], "species": ["Ag", "Ag", "Ag", "In", "In", "Ag", "Ag", "Ag", "Al", "Al", "N", "N", "N", "N", "Al", "Al", "Ga", "Ga", "N", "N", "N", "N", "Ga", "Ga", "Al", "Al", "Al", "Al", "N", "N", "N", "N", "Ga", "Ga", "Ga", "Ga", "N", "N", "N", "N", "Al", "Al", "Al", "Al", "N", "N", "N", "N", "Ga", "Ga", "Ga", "Ga", "N", "N", "N", "N", "Al", "Al", "Al", "Al", "N", "N", "N", "N", "Ga", "Ga", "Ga", "Ga", "N", "N", "N", "N", "Al", "Al", "Al", "Al", "N", "N", "N", "N", "In", "In", "In", "Ag", "Ag", "Ag", "Ag", "In", "Ag", "Ag", "Ag", "In", "Ag", "Ag", "Ag", "In"], "cartesian_positions_angstrom": [[3.105, 5.445, -15.252], [4.694, 2.724, -15.24], [6.223, 5.432, -15.255], [1.578, 2.717, -15.168], [4.674, 4.531, -12.994], [3.193, 1.761, -12.876], [-0.06, 1.785, -12.877], [1.52, 4.604, -12.884], [4.724, 2.724, -10.504], [6.302, 5.452, -10.509], [3.145, 3.631, -9.912], [1.583, 0.913, -9.904], [4.729, 0.909, -9.898], [6.298, 3.634, -9.906], [3.156, 5.452, -10.503], [1.574, 2.723, -10.549], [6.298, 3.632, -7.94], [4.724, 0.909, -7.93], [3.152, 5.447, -7.278], [1.576, 2.725, -7.275], [4.722, 2.727, -7.279], [6.295, 5.448, -7.277], [3.146, 3.631, -7.942], [1.579, 0.912, -7.938], [0.004, -0.0, -5.381], [7.866, 2.725, -5.38], [6.293, 5.448, -5.381], [4.72, 2.725, -5.382], [4.721, 0.908, -4.811], [6.293, 3.632, -4.81], [1.575, 0.908, -4.81], [3.148, 3.632, -4.809], [4.718, 0.908, -2.846], [6.291, 3.632, -2.846], [1.573, 0.908, -2.846], [3.145, 3.632, -2.846], [0.0, 0.0, -2.178], [7.864, 2.724, -2.178], [6.291, 5.448, -2.178], [4.718, 2.724, -2.178], [0.0, 0.0, -0.286], [7.864, 2.724, -0.286], [6.291, 5.448, -0.286], [4.718, 2.724, -0.286], [4.718, 0.908, 0.286], [6.291, 3.632, 0.286], [1.573, 0.908, 0.286], [3.145, 3.632, 0.286], [4.718, 0.908, 2.252], [6.291, 3.632, 2.252], [1.573, 0.908, 2.252], [3.145, 3.632, 2.252], [0.0, 0.0, 2.919], [7.864, 2.724, 2.919], [6.291, 5.448, 2.919], [4.718, 2.724, 2.919], [0.0, -0.001, 4.817], [7.863, 2.723, 4.818], [6.291, 5.446, 4.818], [4.719, 2.723, 4.818], [4.718, 0.907, 5.38], [6.291, 3.631, 5.383], [1.573, 0.906, 5.38], [3.146, 3.631, 5.381], [4.716, 0.907, 7.347], [3.146, 3.627, 7.349], [1.575, 0.906, 7.349], [6.292, 3.629, 7.356], [3.146, 0.0, 8.001], [1.576, 2.72, 8.001], [6.29, -0.002, 8.0], [4.716, 2.719, 8.002], [6.286, -0.003, 9.896], [6.292, 5.425, 9.907], [4.735, 2.728, 9.909], [7.847, 2.729, 9.908], [6.291, 3.628, 10.431], [3.146, 3.629, 10.45], [1.571, 0.902, 10.449], [4.716, 0.904, 10.461], [1.586, 0.882, 12.64], [3.176, 3.613, 12.645], [4.696, 0.91, 12.665], [6.331, 3.602, 12.697], [4.699, 2.746, 14.975], [3.106, 0.001, 14.982], [6.235, 0.03, 14.994], [7.716, 2.808, 15.131], [7.827, 4.649, 17.33], [6.156, 1.806, 17.322], [3.087, 1.861, 17.238], [4.684, 4.555, 17.299], [1.523, 0.977, 19.541], [3.102, 3.675, 19.561], [6.278, 3.667, 19.573], [4.615, 0.976, 19.604]]}}, {"contact_face": "(111)", "contact_strains_percent": [6.3, 6.3], "area_angstrom2": 34.3, "formula": "Ag15Al20Ga16In8N36", "electron_barrier_eV": 3.07, "hole_barrier_eV": 1.12, "interface_energy_J_per_m2": 1.85, "rough_electron_barrier_at_the_opposite_face_eV": 0.46, "k_mesh": [6, 6, 1], "largest_force_eV_per_angstrom": 0.029, "relaxation_settled": true, "thickest_mixed_layer_angstrom": 0.0, "contact_atoms": 23, "contact_atoms_over_3.6_angstrom_from_the_semiconductors": 16, "structure_from_the_learned_potential": {"lattice_angstrom": [[6.291, 0.0, 0.0], [3.145, 5.448, 0.0], [-1.504, -2.433, 37.222]], "species": ["Ag", "Ag", "Ag", "In", "In", "Ag", "In", "Al", "N", "N", "N", "N", "Al", "Al", "Al", "Ga", "Ga", "N", "N", "N", "N", "Ga", "Ga", "Al", "Al", "Al", "Al", "N", "N", "N", "N", "Ga", "Ga", "Ga", "Ga", "N", "N", "N", "N", "Al", "Al", "Al", "Al", "N", "N", "N", "N", "Ga", "Ga", "Ga", "Ga", "N", "N", "N", "N", "Al", "Al", "Al", "Al", "N", "N", "N", "N", "Ga", "Ga", "Ga", "Ga", "N", "N", "N", "N", "Al", "Al", "Al", "Al", "N", "N", "N", "N", "In", "In", "Ag", "Ag", "Ag", "Ag", "Ag", "In", "Ag", "Ag", "Ag", "In", "Ag", "Ag", "Ag", "In"], "cartesian_positions_angstrom": [[4.733, 4.316, -15.482], [1.622, 4.377, -15.472], [3.157, 7.008, -15.485], [6.314, 6.945, -15.414], [3.183, 5.207, -13.206], [4.712, 2.553, -13.191], [1.366, 2.684, -13.201], [4.715, 2.729, -10.59], [1.562, 0.91, -9.906], [4.735, 0.918, -9.916], [6.284, 3.619, -9.911], [3.152, 3.617, -9.908], [3.151, 0.002, -10.086], [6.294, -0.02, -10.505], [1.581, 2.726, -10.498], [6.288, 3.599, -7.896], [3.151, 3.626, -7.94], [3.149, 0.0, -7.342], [6.29, -0.013, -7.278], [1.58, 2.728, -7.278], [4.713, 2.726, -7.271], [4.749, 0.927, -7.898], [1.545, 0.922, -7.887], [0.0, -0.005, -5.362], [7.869, 2.726, -5.362], [6.293, 5.447, -5.384], [4.716, 2.726, -5.36], [4.715, 0.905, -4.833], [6.292, 3.635, -4.833], [1.576, 0.905, -4.836], [3.146, 3.632, -4.819], [4.718, 0.908, -2.846], [6.291, 3.632, -2.846], [1.573, 0.908, -2.846], [3.145, 3.632, -2.846], [0.0, 0.0, -2.178], [7.864, 2.724, -2.178], [6.291, 5.448, -2.178], [4.718, 2.724, -2.178], [0.0, 0.0, -0.286], [7.864, 2.724, -0.286], [6.291, 5.448, -0.286], [4.718, 2.724, -0.286], [4.718, 0.908, 0.286], [6.291, 3.632, 0.286], [1.573, 0.908, 0.286], [3.145, 3.632, 0.286], [4.718, 0.908, 2.252], [6.291, 3.632, 2.252], [1.573, 0.908, 2.252], [3.145, 3.632, 2.252], [0.0, 0.0, 2.919], [7.864, 2.724, 2.919], [6.291, 5.448, 2.919], [4.718, 2.724, 2.919], [0.002, 0.001, 4.816], [7.864, 2.724, 4.818], [6.291, 5.448, 4.817], [4.72, 2.725, 4.816], [4.719, 0.908, 5.384], [6.291, 3.632, 5.388], [1.573, 0.907, 5.387], [3.146, 3.632, 5.384], [4.716, 0.908, 7.348], [3.143, 3.632, 7.347], [1.576, 0.909, 7.356], [6.293, 3.636, 7.356], [1.575, 2.726, 8.005], [3.149, 0.004, 8.012], [9.433, 5.447, 8.01], [4.714, 2.723, 8.009], [0.02, 0.011, 9.902], [4.737, 2.735, 9.902], [7.845, 2.714, 9.908], [6.277, 5.44, 9.921], [1.575, 0.91, 10.437], [6.294, 3.633, 10.436], [3.143, 3.631, 10.46], [4.721, 0.91, 10.471], [3.101, 3.608, 12.613], [4.774, 0.941, 12.629], [1.578, 0.907, 12.656], [6.289, 3.641, 12.654], [3.206, 1.834, 14.873], [7.904, 4.58, 14.87], [6.362, 1.857, 14.895], [4.869, 4.625, 14.938], [0.073, 0.029, 17.152], [4.787, 2.774, 17.162], [3.286, 0.083, 17.206], [1.656, 2.77, 17.181], [6.367, 3.702, 19.448], [1.652, 0.916, 19.454], [3.237, 3.688, 19.46], [4.841, 0.979, 19.484]]}, "structure_relaxed_in_r2scan": {"lattice_angstrom": [[6.291, 0.0, 0.0], [3.145, 5.448, 0.0], [-1.574, -2.368, 37.194]], "species": ["Ag", "Ag", "Ag", "In", "In", "Ag", "In", "Al", "N", "N", "N", "N", "Al", "Al", "Al", "Ga", "Ga", "N", "N", "N", "N", "Ga", "Ga", "Al", "Al", "Al", "Al", "N", "N", "N", "N", "Ga", "Ga", "Ga", "Ga", "N", "N", "N", "N", "Al", "Al", "Al", "Al", "N", "N", "N", "N", "Ga", "Ga", "Ga", "Ga", "N", "N", "N", "N", "Al", "Al", "Al", "Al", "N", "N", "N", "N", "Ga", "Ga", "Ga", "Ga", "N", "N", "N", "N", "Al", "Al", "Al", "Al", "N", "N", "N", "N", "In", "In", "Ag", "Ag", "Ag", "Ag", "Ag", "In", "Ag", "Ag", "Ag", "In", "Ag", "Ag", "Ag", "In"], "cartesian_positions_angstrom": [[4.788, 4.263, -15.498], [1.713, 4.333, -15.502], [3.189, 6.978, -15.482], [6.358, 6.846, -15.359], [3.247, 5.19, -13.226], [4.708, 2.543, -13.191], [1.343, 2.708, -13.222], [4.698, 2.737, -10.605], [1.563, 0.916, -9.912], [4.724, 0.917, -9.921], [6.277, 3.634, -9.914], [3.144, 3.627, -9.9], [3.143, 0.008, -10.231], [6.289, -0.019, -10.531], [1.577, 2.74, -10.527], [6.282, 3.617, -7.924], [3.145, 3.63, -7.95], [3.144, 0.005, -7.306], [6.288, -0.002, -7.277], [1.569, 2.73, -7.277], [4.712, 2.727, -7.271], [4.733, 0.923, -7.925], [1.554, 0.92, -7.916], [-0.002, -0.001, -5.374], [7.862, 2.727, -5.374], [6.29, 5.45, -5.384], [4.715, 2.726, -5.371], [4.715, 0.908, -4.821], [6.289, 3.636, -4.821], [1.572, 0.909, -4.823], [3.143, 3.633, -4.816], [4.718, 0.908, -2.846], [6.291, 3.632, -2.846], [1.573, 0.908, -2.846], [3.145, 3.632, -2.846], [0.0, 0.0, -2.178], [7.864, 2.724, -2.178], [6.291, 5.448, -2.178], [4.718, 2.724, -2.178], [0.0, 0.0, -0.286], [7.864, 2.724, -0.286], [6.291, 5.448, -0.286], [4.718, 2.724, -0.286], [4.718, 0.908, 0.286], [6.291, 3.632, 0.286], [1.573, 0.908, 0.286], [3.145, 3.632, 0.286], [4.718, 0.908, 2.252], [6.291, 3.632, 2.252], [1.573, 0.908, 2.252], [3.145, 3.632, 2.252], [0.0, 0.0, 2.919], [7.864, 2.724, 2.919], [6.291, 5.448, 2.919], [4.718, 2.724, 2.919], [0.002, 0.001, 4.822], [7.863, 2.724, 4.824], [6.291, 5.448, 4.823], [4.72, 2.725, 4.823], [4.72, 0.909, 5.378], [6.291, 3.633, 5.381], [1.574, 0.908, 5.38], [3.146, 3.633, 5.377], [4.718, 0.908, 7.35], [3.144, 3.632, 7.35], [1.578, 0.909, 7.358], [6.294, 3.636, 7.36], [1.576, 2.725, 7.995], [3.152, 0.004, 8.002], [9.436, 5.447, 7.998], [4.717, 2.724, 7.997], [0.02, 0.01, 9.902], [4.737, 2.736, 9.9], [7.845, 2.713, 9.907], [6.28, 5.441, 9.92], [1.576, 0.909, 10.428], [6.294, 3.634, 10.42], [3.143, 3.631, 10.446], [4.725, 0.912, 10.458], [3.09, 3.59, 12.604], [4.799, 0.956, 12.624], [1.594, 0.892, 12.661], [6.286, 3.647, 12.647], [3.198, 1.827, 14.881], [7.903, 4.569, 14.857], [6.351, 1.852, 14.912], [4.884, 4.608, 14.932], [0.076, 0.006, 17.119], [4.762, 2.77, 17.154], [3.304, 0.074, 17.194], [1.644, 2.757, 17.175], [6.347, 3.695, 19.422], [1.648, 0.887, 19.426], [3.221, 3.698, 19.448], [4.846, 0.98, 19.471]]}}], "notes_on_the_results": {"notes": ["the search could add or remove atoms at the chemical potentials given, as if from a reservoir, and the interface energy includes what that gained; had the two crystals been their only source, with pure elements left over or the alloy's proportions shifted, the same cells would give 1.81 J/m², or less if those elements reacted in turn"]}, "run_times": ["structure search with the learned potential PET-MAD, 2 runs (95 to 96 atoms): 505 to 524 s each on 16 vCPUs (AMD EPYC).", "r²SCAN relaxation in our DFT code, 2 runs (95 to 96 atoms): 223 to 259 s each on 16 vCPUs (AMD EPYC).", "r²SCAN single point in our DFT code (96 atoms): 420 s on 16 vCPUs (Intel Xeon).", "r²SCAN single point in our DFT code (95 atoms): 163 s on 16 vCPUs (Intel Xeon)."]}